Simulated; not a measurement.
{"formula": "BaFe2AsP", "space_group": "I4mm", "property": "electric field gradients and quadrupole couplings", "method": {"name": "r²SCAN", "program": "dft", "known_error": "In our tests on 74 crystals, none a known magnet or with a U, 83 quadrupole couplings lay typically 10% from the measured ones, but small ones can be far off, and in four salts with nearly degenerate d orbitals Fe's Mössbauer splittings were mostly 1.6 to 3 times too large."}, "notes": ["The gradients are for atoms at rest. Vzz is the tensor's principal value of largest size. A coupling is the size of eQVzz/h, for the isotope's tabulated quadrupole moment Q (Stone, IAEA, INDC(NDS)-0833, 2021).", "The gradients are those of the magnetic state, whose order, uneven filling of the orbitals or slight distortion can give a site a gradient or an asymmetry that the structure's symmetry forbids. Where it makes a site's atoms differ, the largest is given. An NQR line leaves out the hyperfine field of that order, which would split it.", "The remaining notes are on the crystal's structure and ground state.", "r²SCAN puts the magnetic metals Cr, Fe and Co too low in energy beside many of their compounds, so one that has been made can seem unstable, most of all where that element is among its competing phases.", "In square sheets of Fe in tetrahedra, r²SCAN gives moments that are too large, and often a gap. Real crystals with such sheets are mostly metals, with smaller moments or, as in FeSe and LiFeAs, no magnetic order.", "r²SCAN can give a metal moments that are too large, or that the real one lacks, and can choose the wrong order."], "caution": "Some of these results are doubtful; see the notes after them.", "structure": {"cell": {"a": 3.97, "c": 12.964}, "sites": [["Ba", "2a", 0, 0, 0], ["Fe", "4b", 0, 0.5, 0.2421], ["As", "2a", 0, 0, 0.3505], ["P", "2a", 0, 0, 0.6482]], "relaxed_in": "r²SCAN", "starting_structure": "a calculated one from the Open Quantum Materials Database"}, "values": {"sites": {"Ba": {"Vzz_1e21_V_per_m2": -7.07, "asymmetry": 0.21, "isotope": "137Ba", "quadrupole_coupling_size_MHz": 40.3, "highest_NQR_line_MHz": 20.3}, "Fe": {"Vzz_1e21_V_per_m2": -2.65, "asymmetry": 0.91}, "As": {"Vzz_1e21_V_per_m2": -0.74, "asymmetry": 0.97, "isotope": "75As", "quadrupole_coupling_size_MHz": 5.6, "highest_NQR_line_MHz": 3.21}, "P": {"Vzz_1e21_V_per_m2": -0.39, "asymmetry": 0.54}}}, "ground_state": {"method": "r²SCAN", "program": "dft", "energy_above_hull_meV_per_atom": 5, "magnetic_order": "antiferromagnetic"}, "notes_on_the_results": {"notes": ["By Löwdin's projections, As's p orbital along the axis of Vzz holds 1.35 electrons, and the two across it 1.36 each on average. These counts move charge from anions to cations, so they compare only between sites with like neighbours, and to about 0.03 electron. In our tests an imbalance of under 0.2 electron followed the gradient poorly.", "At Ba, Fe and P, a coarser mesh of k-points may change the gradient by up to a quarter, or by 0.04 × 10²¹ V/m² where it is small.", "Where the asymmetry is near 1, Vzz's sign and axis say little.", "The remaining notes are on the crystal's structure and ground state.", "In its magnetic order, a distortion strains the crystal by up to 2.1%, which is averaged out in the structure that is given."]}, "run_times": {"this_property": ["r²SCAN single point with electric field gradients, 2 runs (10 atoms, spin-polarised): 89 s (900 k-points) and 2.3 min (2,048 k-points) on 16 vCPUs (AMD EPYC).", "r²SCAN single point (10 atoms, 480 k-points, spin-polarised): 62 s on 16 vCPUs (AMD EPYC).", "Together these used 77 vCPU-minutes."]}}